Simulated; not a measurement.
{"formula": "BaY4Si5O17", "space_group": "P2_1/m", "property": "point defect", "of": {"defect": "Zr on Y's site", "site": ["Y", "4f", 0.3523, 0.6584, 0.0185]}, "method": {"name": "r²SCAN supercell at one k-point, searched from several starting structures in PBEsol, corrected for its size, and set against HSE06's band edges", "program": "VASP 6.6.1, with our DFT code for the band edges and the permittivity, and pydefect 0.10.1 for the correction", "known_error": "Twenty donors' levels were 0.15 eV from measured ones on average, but the seven deeper than 0.1 eV were 0.4 off and the worst 1.4; formation energies were 0.5 eV off for Schottky and Frenkel pairs, nearly all in halides, and a like calculation of neutral oxygen vacancies was 0.8 eV off."}, "notes": ["Charges from +1 to −1 were calculated, in a supercell of 162 atoms whose images lie 10.0 Å apart. There, at one mean-value k-point, away from Γ, VASP relaxed twelve defect structures with PBEsol, and then, with r²SCAN, the best at each charge that the defect held. A relaxation stops, often at its first step in the second functional, once it is predicted to gain under 4 meV more in the first or 8 meV in the second, and that gain is counted. One that runs out of steps may have up to 50 meV left. The size correction (after Kumagai and Oba) uses a static permittivity of 8.8 to 10.8 by axis. Of two sites it is on the one that is lowest at a charge of +1, by 0.13 eV in PBEsol. Its other charges were started only there, and on another site its levels may differ.", "Where Zr has a partly filled d or f shell, its levels are less sure, since r²SCAN misplaces such a shell.", "The remaining notes are on the crystal's structure and ground state.", "The gap in r²SCAN is typically 20 to 30% too narrow, by our tests."], "caution": "Some of these results are doubtful; see the notes after them.", "structure": {"cell": {"a": 5.542, "b": 19.794, "c": 6.881, "beta": 106.65}, "sites": [["Ba", "2e", 0.2433, 0.25, 0.3107], ["Y", "4f", 0.3011, 0.0389, 0.6182], ["Y", "4f", 0.3523, 0.6584, 0.0185], ["Si", "2e", 0.0644, 0.25, 0.7807], ["Si", "4f", 0.1968, 0.0608, 0.0956], ["Si", "4f", 0.2284, 0.6358, 0.4927], ["O", "2a", 0, 0, 0], ["O", "2e", 0.3559, 0.25, 0.9186], ["O", "2e", 0.8665, 0.25, 0.9142], ["O", "4f", 0.0184, 0.1837, 0.6304], ["O", "4f", 0.0437, 0.1284, 0.1151], ["O", "4f", 0.1031, 0.5635, 0.5188], ["O", "4f", 0.3624, 0.6735, 0.703], ["O", "4f", 0.3696, 0.0732, 0.9412], ["O", "4f", 0.3741, 0.0342, 0.3131], ["O", "4f", 0.4194, 0.6295, 0.3516]], "relaxed_in": "r²SCAN", "starting_structure": "a calculated one from the Materials Project"}, "values": {"host_band_gap_eV": 6.64, "stable_charges": [1, 0, -1], "transition_levels": [{"charges": "+1/0", "above_valence_band_eV": 5.29, "below_conduction_band_eV": 1.35}, {"charges": "0/-1", "above_valence_band_eV": 6.43, "below_conduction_band_eV": 0.21}], "formation_energy_with_fermi_level_at_valence_band_top_eV": {"+1": -3.87, "0": 1.43, "-1": 7.86}, "formation_energy_with_fermi_level_in_mid_gap_eV": -0.55, "growth_for_these_energies": {"favours_the_defect": "most", "chemical_potentials_from_elements_at_0_K_eV": {"Zr": -1.94, "Y": -3.01}, "in_equilibrium_with": ["solid Y₂Si₂O₇ from the Materials Project", "solid ZrSi from the Materials Project", "solid ZrSiO₄ from the Materials Project"]}, "unpaired_electrons": {"+1": 0, "0": 1, "-1": 0}, "capture_of_a_carrier": {"charge_before": 0, "captures": "hole", "zero_phonon_line_eV": 5.29, "relaxation_energy_eV": 1.28, "mean_phonon_energy_meV": 75, "huang_rhys_factor": 17.1, "classical_barrier_to_nonradiative_capture_eV": 3.16, "emission_peak_if_radiative_eV": 4.02, "emission_width_at_300_K_eV": 0.77}}, "ground_state": {"method": "r²SCAN", "program": "our DFT code", "energy_above_hull_meV_per_atom": 0, "magnetic_order": "none"}, "notes_on_the_results": {"notes": ["Aligned by the mean electrostatic potential, HSE06's valence-band top lies 0.81 eV below r²SCAN's, and its conduction-band bottom 0.28 eV above r²SCAN's, whose gap is 5.56 eV with the supercell's settings. Unless it is said below, a deep level stays put while those edges move, so its depth changes by that edge's shift.", "At a charge of +1, it has 6 O at 2.01 to 2.25 Å, where Y had 6 O at 2.20 to 2.39 Å. At a charge of 0, with one unpaired electron and 76% of the atoms' spin on one Zr, it has 6 O at 2.06 to 2.31 Å, where Y had 6 O at 2.20 to 2.39 Å. At a charge of −1, it has 6 O at 2.08 to 2.33 Å, where Y had 6 O at 2.20 to 2.39 Å.", "At a charge of 0 the defect can capture a hole from the valence-band top, which frees 5.29 eV. The atoms then move, by 3.9 amu^½ Å in mass-weighted distance, and give 1.28 eV to phonons, so the emission peaks at 4.02 eV. Of that relaxation, 0.26 eV is the correction for the cell's size, mostly for the ions' polarisation beyond it. The motion and its forces are only those within the cell. By the forces that set off that motion, the phonons' mean energy is 75 meV, and so the Huang–Rhys factor is 17. That makes the band 0.73 eV wide at half its height in the cold, and 0.77 eV at 300 K. The two states' parabolas cross 3.2 eV up, which is the classical barrier to capture without light. Any error in HSE06's gap passes into these energies. Stiff modes rule the phonons' mean energy, so the Huang–Rhys factor is a lower bound. The hole is taken from its band's edge, though by this method it first traps itself in this crystal, by 1.13 eV, which would lower the zero-phonon line by as much. In our tests in GaN, this method's emission peaks were 0.15 to 0.9 eV too low.", "O₂ is taken as no richer than at 1000 K and 1 bar, and all else is at 0 K. With the Fermi level less than 3.87 eV above the valence-band top its energy is below zero, so it would form until it had pushed the Fermi level back.", "The level (0/−1) lies inside r²SCAN's own conduction band, and would leave the gap if it moved with that edge to HSE06's. By this method, the last electron at a charge of −1 is bound hardly more deeply, if at all, than one that traps itself in the perfect crystal, which gains 0.44 eV with its self-interaction avoided. So it may belong or pass to the host, and that charge may not be stable. Only the nearest neighbours are listed, so longer bonds may be left out. HSE06 often makes so wide a gap too narrow, by a few tenths of an eV or, in the widest, by over 2 eV, so levels may lie further from one edge or both than is given, and one just inside the true gap may be missed. The edges' error also passes into the formation energies of charged states, and of those with a shallow or localised carrier."]}, "run_times": {"this_property": ["Our DFT code, r²SCAN single point (54 atoms, 12 k-points): 11 s on 16 vCPUs (AMD EPYC).", "Our DFT code, HSE06 single point with band energies (54 atoms, 10 k-points, bands at 2 k-points): 4.4 min on 32 vCPUs (AMD EPYC).", "Our DFT code, r²SCAN single point with band energies (54 atoms, 24 k-points, bands at 4 k-points): 20 s on 16 vCPUs (AMD EPYC).", "Our DFT code, r²SCAN DFPT Γ-point phonons, permittivity and Born charges with their ground state (54 atoms, 12 k-points, further k-points of its own for the field's response): 5.2 min on 16 vCPUs (AMD EPYC).", "pydefect, finite-size charge corrections, 13 runs: 2 to 4 s each on 4 vCPUs, summing to 45 s.", "Its runs, timed or not, include those on the perfect crystal, and any on an element, but not those behind its hull of competing phases."]}}